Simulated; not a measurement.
{"formula": "AuCrSe4", "space_group": "P2/m", "property": "relaxed structure and formation energy", "method": {"name": "r²SCAN", "program": "dft", "known_error": "On compounds other than oxides and halides in our tests, it missed measured formation enthalpies by 0.06 eV per atom and volumes by 1.6% on average. Its competing phases and elements may have used any of our builds. Put on one zero, their energies agreed within 0.13 meV per atom in nine of ten, but about one magnetic run in fifty ended in another state."}, "notes": ["A learned potential took the relaxation's first steps, and DFT finished it. No distortion of lower symmetry was looked for, except any that an order of spins or orbitals brings, so the crystal may be unstable against one.", "The values with spin–orbit coupling rest on a further run, with no atom moved and the spins started along c. All the others leave it out.", "The hull is built from a list of measured and predicted phases of these elements, in the same method. Most of those were relaxed by a learned potential and then loosely by DFT, which in a few left the potential's cell as it was.", "In our tests the cohesive energies of 22 transition metals missed by 0.4 eV per atom on average, and a compound carries its elements' errors in proportion.", "A label such as Se1 counts that element's sites, in the structure's order.", "The formation energy is relative to fcc Au, antiferromagnetic bcc Cr and trigonal Se.", "Our list of phases has no other structure of this formula, so none was compared.", "Its gap is called direct or indirect in the zone of the magnetic cell, which is twice as large as the crystal's primitive cell and folds its bands.", "r²SCAN can choose the wrong magnetic order, or give one to a crystal that really has none."], "caution": "Some of these results are doubtful; see the notes after them.", "structure": {"cell": {"a": 5.088, "b": 3.716, "c": 7.206, "beta": 91.69}, "sites": [["Au", "1a", 0, 0, 0], ["Cr", "1f", 0, 0.5, 0.5], ["Se", "2m", 0.3089, 0, 0.3961], ["Se", "2n", 0.2089, 0.5, 0.8244]], "relaxed_in": "r²SCAN", "before_relaxation": {"source": "a calculated one, made by putting other elements into a structure from the Materials Project or the Crystallography Open Database and relaxing it with the learned potential PET-OMat", "space_group": "P2/m", "cell": {"a": 5.077, "b": 3.752, "c": 7.23, "beta": 91.45}, "sites": [["Au", "1a", 0, 0, 0], ["Cr", "1f", 0, 0.5, 0.5], ["Se", "2m", 0.304, 0, 0.3969], ["Se", "2n", 0.2075, 0.5, 0.8199]]}}, "values": {"formation_energy_eV_per_atom": -0.41, "energy_above_hull_meV_per_atom": 0, "cohesive_energy_eV_per_atom": 3.25, "band_gap_eV": 0.19, "gap_is_direct": false, "least_direct_gap_eV": 0.79, "density_g_per_cm3": 6.89, "volume_Å3_per_atom": 22.69, "magnetic_order": "antiferromagnetic", "kind_of_order_is_decided_in_this_method": true, "net_moment_μB_per_formula_unit": 0.0, "formation_energy_with_spin_orbit_eV_per_atom": -0.413, "band_gap_with_spin_orbit_eV": 0.18, "dimensions_of_bonding": 3, "is_polar": false, "nearest_neighbours_Å": {"Se–Se": 2.42, "Au–Se": 2.5, "Cr–Se": 2.54}, "neighbours": {"Au": "6 Se (4 at 2.50 and 2 at 3.22 Å) [AuSe₄ square, angles 84 to 96°]", "Cr": "6 Se (2 at 2.54 and 4 at 2.56 Å) [CrSe₆ octahedron, angles 87 to 93°]", "Se1": "1 Se at 2.42 Å, 2 Cr at 2.56 Å and 1 Au at 3.22 Å", "Se2": "2 Au at 2.50 Å and 1 Cr at 2.54 Å"}, "shortest_distances_of_other_pairs_Å": {"Au–Au": 3.72, "Cr–Cr": 3.72}, "lowest_mixture_of_other_formulas": [{"formula": "Cr2Se3", "space_group": "R-3", "share_of_atoms": 0.417, "formation_energy_eV_per_atom": -0.834, "structure_is_from": "the Materials Project"}, {"formula": "AuSe", "space_group": "C2/m", "share_of_atoms": 0.333, "formation_energy_eV_per_atom": -0.132, "structure_is_from": "the Materials Project"}, {"formula": "Se", "share_of_atoms": 0.25}], "energy_above_that_mixture_meV_per_atom": -18}, "notes_on_the_results": {"notes": ["Through its 6 Se, Au shares edges with 2 Au and 4 Cr. Through its 6 Se, Cr shares edges with 4 Au and 2 Cr.", "The relaxed crystal is itself among the listed phases, one built by analogy with a form of AuCrTe₄.", "Calculated moments can open a gap as narrow as this crystal's in one that is really a metal, as r²SCAN's do in TaSe₂, though a real gap may also be wider."]}, "run_times": {"relaxation_and_ground_state": ["r²SCAN single point, 9 runs (6 atoms): from 10 s (72 k-points, spin-polarised) to 30 s (288 k-points, spin-polarised) on 4 vCPUs (AMD EPYC), summing to 2.9 min.", "r²SCAN single point, 10 runs (spin-polarised): from 11 s (12 atoms, 120 k-points, light settings) to 37 s (24 atoms, 4×4×4 k-mesh, light settings) on 16 vCPUs (AMD EPYC), summing to 2.6 min.", "r²SCAN relaxation, 2 runs (spin-polarised): 10 s (6 atoms, 140 k-points, 6 steps) and 18 s (12 atoms, 72 k-points, 5 steps) on 16 vCPUs (AMD EPYC).", "r²SCAN single point with band energies, 3 runs (12 atoms, 144 k-points, spin-polarised): from 19 s (bands at 44 k-points) to 55 s (bands at 162 k-points) on 16 vCPUs (AMD EPYC), summing to 1.7 min.", "r²SCAN single point with band energies (12 atoms, 48 k-points, bands at 15 k-points, spin-polarised): 43 s on 4 vCPUs (AMD EPYC).", "r²SCAN+SOC single point with band energies (12 atoms, 48 k-points, bands at 15 k-points): 91 s on 16 vCPUs (AMD EPYC).", "Together these used 1.9 vCPU-hours."]}}